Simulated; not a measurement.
{"formula": "Pt", "space_group": "I4/mmm", "property": "plasma frequency and Fermi velocity", "method": {"name": "r²SCAN", "program": "The DFT code and BoltzTraP2 26.3.1", "known_error": "In our tests on 28 metals, its plasma frequencies missed the measured ones by 13% in the median and were mostly too high, most of all in the magnets Fe and FeSn, at 1.7 and 2.6 times the measured."}, "notes": ["BoltzTraP2 interpolated the bands from 1063 irreducible k-points. The sums over the Fermi surface are at 300 K, without spin–orbit coupling. The plasma frequency is Drude's, unscreened. All electrons are taken to have one mean free path λ, which isn't calculated. Correlations that make electrons heavier are left out."], "values": {"plasma_frequency_eV": 10.14, "rms_fermi_velocity_1e5_m_per_s": 7.54, "resistivity_times_mean_free_path_1e-16_ohm_m2": 3.87, "lowest_plasma_frequency_eV": 9.89, "highest_plasma_frequency_eV": 10.62, "resistivity_times_mean_free_path_along_best_axis_1e-16_ohm_m2": 3.44, "resistivity_times_mean_free_path_along_worst_axis_1e-16_ohm_m2": 4.12}, "measured": ["Measured on Pt (fcc, Fm-3m): plasma energy 5.15 eV (optical).", "Measured on Pt (Fm-3m): plasma energy 6.6 eV (300 K, infrared Drude fit).", "Measured on Pt (Fm-3m): plasma energy 5.1 eV."], "structure": {"cell": {"a": 3.378, "c": 2.712}, "sites": [["Pt", "2a", 0, 0, 0]], "relaxed_in": "r²SCAN", "starting_structure": "a calculated one from the Alexandria database"}, "ground_state": {"method": "r²SCAN", "program": "dft", "energy_above_hull_meV_per_atom": 0, "magnetic_order": "none"}, "notes_on_the_results": {"notes": ["The plasma frequency is 9.89 eV in the ab plane and 10.62 along c, with a root mean square of 10.14. On their own k-mesh, these sums have 1.07 states per eV and atom at the Fermi level.", "The resistivity times λ is 4.12 × 10⁻¹⁶ Ω m² in the ab plane and 3.44 along c, with a harmonic mean of 3.87."]}, "run_times": {"this_property": ["r²SCAN single point with band energies, 3 runs (1 atom, 2,560 k-points): from 6 s (bands at 320 k-points) to 8 s (bands at 1,063 k-points) on 4 vCPUs (AMD EPYC), summing to 21 s.", "BoltzTraP2, band interpolation and Boltzmann transport, 2 runs (1 atom, 4 bands): 16 s (405 irreducible k-points) and 16 s (1,063 irreducible k-points) on 4 vCPUs (AMD EPYC).", "Together these used 3.5 vCPU-minutes."]}}